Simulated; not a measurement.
{"formula": "Sr2Ni2Ag", "space_group": "Immm", "property": "electric field gradients and quadrupole couplings", "method": {"name": "r²SCAN", "program": "our DFT code", "known_error": "In our tests on 74 crystals, 83 quadrupole couplings of various elements lay typically 10% from the measured ones, and within 25% four times in five, though small ones can be far off."}, "notes": ["The gradients are for atoms at rest. Vzz is the tensor's principal value of largest size. A coupling is the size of eQVzz/h, for the isotope's tabulated quadrupole moment Q (Stone, IAEA, INDC(NDS)-0833, 2021).", "The gradient at Ni is less sure than the known error says. In our repeats of gradients over 0.3 × 10²¹ V/m² that passed our other checks, our DFT code's and VASP's sizes differed by over a quarter at 17 of 48 sites of Ni and 12 of 44 of Ir, against 4% of all others."], "caution": "Some of these results are doubtful; see the notes after them.", "values": {"sites": {"Sr": {"Vzz_1e21_V_per_m2": -5.34, "asymmetry": 0.97, "isotope": "87Sr", "quadrupole_coupling_size_MHz": 39.4, "highest_NQR_line_MHz": 6.03}, "Ni": {"Vzz_1e21_V_per_m2": 2.19, "asymmetry": 0.1, "Vzz_axis": "along c", "isotope": "61Ni", "quadrupole_coupling_size_MHz": 8.57, "highest_NQR_line_MHz": 4.29}, "Ag": {"Vzz_1e21_V_per_m2": -10.4, "asymmetry": 0.75}}}, "structure": {"cell": {"a": 4.495, "b": 5.38, "c": 9.141}, "sites": [["Sr", "4i", 0, 0, 0.3008], ["Ni", "4g", 0, 0.274, 0], ["Ag", "2b", 0, 0.5, 0.5]], "relaxed_in": "r²SCAN", "starting_structure": "a guess, made by putting other elements into a structure that a learned potential had relaxed, and scaling its cell"}, "ground_state": {"method": "r²SCAN", "program": "our DFT code", "energy_above_hull_meV_per_atom": 139, "magnetic_order": "none"}, "notes_on_the_results": {"notes": ["By Löwdin's projections, Ni's d orbitals hold 8.97 electrons, and dxy + dx²−y² − (dxz + dyz)/2 − dz² is −0.10, with z along the axis of Vzz. These counts move charge from anions to cations, so they compare only between sites with like neighbours, and to about 0.03 electron. A positive imbalance makes Vzz more positive, but uneven p orbitals, which aren't counted, often outweigh it.", "At Sr and Ag, a coarser mesh of k-points may change the gradient by up to a quarter, or by 0.04 × 10²¹ V/m² where it is small.", "Where the asymmetry is near 1, Vzz's sign and axis say little."]}, "run_times": {"this_property": ["Our DFT code, r²SCAN single point with electric field gradients (5 atoms, 3,645 k-points): 22 s on 16 vCPUs (AMD EPYC).", "Our DFT code, r²SCAN single point with electric field gradients (5 atoms, 1,944 k-points): 31 s on 4 vCPUs (AMD EPYC).", "Our DFT code, r²SCAN single point (5 atoms, 864 k-points): 25 s on 4 vCPUs (AMD EPYC).", "Together these used 9.6 vCPU-minutes."]}}